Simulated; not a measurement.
{"formula": "Ni4Pd4Pt", "space_group": "I4/mmm", "property": "magnetic moments under pressure", "method": {"name": "r²SCAN, from cells of slightly less and more volume with the shape and atoms relaxed, at 0 K", "program": "dft", "known_error": "In our tests of r²SCAN on three strongly magnetic metals, the net moment's fall with pressure was within 12% of the measured one in two of them, but three times too small in YFe₂, and in 29 crystals whose d ln m/d ln V was 1 or more, another meta-GGA found no magnetic order in half, and typically differed by a factor of two in the rest."}, "notes": ["The values leave out spin–orbit coupling.", "The remaining notes are on the crystal's structure and ground state.", "r²SCAN can give a metal moments that are too large, or that the real one lacks, and can choose the wrong order."], "caution": "Some of these results are doubtful; see the notes after them.", "values": {"log_moment_slope_with_log_volume": 0.52, "hydrostatic_bulk_modulus_GPa": 197}, "structure": {"cell": {"a": 8.074, "c": 3.653}, "sites": [["Ni", "8h", 0.3333, 0.3333, 0], ["Pd", "8i", 0.3256, 0, 0], ["Pt", "2a", 0, 0, 0]], "relaxed_in": "r²SCAN", "starting_structure": "a calculated one from the Alexandria database"}, "ground_state": {"method": "r²SCAN", "program": "dft", "energy_above_hull_meV_per_atom": 51, "magnetic_order": "ferromagnetic"}, "notes_on_the_results": {"notes": ["With 2% less and more volume (steps of 0.02 in ln V), and the shape and atoms relaxed, in the same magnetic order, the pressure changes by +4.15 and −3.73 GPa, which is a bulk modulus of 197 GPa. Each 1% of volume changes a by 0.31% and c by 0.38%.", "The integral of the spin density's size, which is 0.67 μB per atom, changes by −1.00% when squeezed and by +1.07% when stretched, so d ln m/d ln V is 0.52. The net moment changes by −0.043 and +0.048 μB per formula unit.", "Its elastic constants didn't settle whether the structure is mechanically stable, and these results are for it with its symmetry kept."]}, "run_times": {"this_property": ["r²SCAN relaxation in a fixed cell, 5 runs (9 atoms, 1,029 k-points, spin-polarised): from 14 s (1 step) to 30 s (3 steps) on 16 vCPUs, summing to 2.0 min."]}}